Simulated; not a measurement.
{"formula": "NaLuCr2O8", "space_group": "I-4m2", "property": "spin–orbit splittings at the band edges", "method": {"name": "r²SCAN with spin–orbit coupling", "program": "dft", "known_error": "In our tests on 11 semiconductors with no atom heavier than tellurium, r²SCAN's split-off energies were typically 5% under the measured ones (in Carrier and Wei, arXiv:cond-mat/0403409), while its gaps are usually too narrow, and its spin splittings have had only one test against measurement (Sakano et al., arXiv:1205.3005)."}, "notes": ["The bands, and so the gap, were made self-consistent with spin–orbit coupling, with no atom moved.", "r²SCAN puts lutetium's filled 4f level too high, so it may form the valence top here or mix into it, where a real crystal's doesn't.", "The remaining notes are on the crystal's structure and ground state.", "The gap in r²SCAN is typically 20 to 30% too narrow, by our tests."], "structure": {"cell": {"a": 7.074, "c": 6.111}, "sites": [["Na", "2a", 0, 0, 0], ["Lu", "2c", 0, 0.5, 0.25], ["Cr", "2b", 0, 0, 0.5], ["Cr", "2d", 0, 0.5, 0.75], ["O", "8i", 0.1888, 0, 0.6557], ["O", "8i", 0.3209, 0, 0.0799]], "relaxed_in": "r²SCAN", "starting_structure": "a guess, made by putting other elements into another crystal's structure, and relaxing or resizing it with learned potentials"}, "values": {"r²SCAN_gap_without_the_coupling_eV": 2.39, "r²SCAN_gap_with_the_coupling_eV": 2.39, "valence_top_at": "Γ", "conduction_bottom_at": "Γ", "valence_spin_splitting_meV": 0, "valence_spin_splitting_coefficient_α_eV_Å": "under 0.05", "conduction_spin_splitting_meV": 0, "conduction_spin_splitting_coefficient_α_eV_Å": "under 0.05"}, "ground_state": {"method": "r²SCAN", "program": "dft", "energy_above_hull_meV_per_atom": 0, "magnetic_order": "none"}, "notes_on_the_results": {"notes": ["Without the coupling, the valence edge at Γ has three levels within 139 meV. With it, the second pair of levels there lies 132 meV lower than the first, and the third 143 meV lower. The closest fit to one threefold level has a split-off energy of 15 meV. That doesn't count as a value, since unrelated levels can fit so small an energy by chance.", "Without the coupling, the conduction edge isn't a threefold level that lies clear of the other bands, so it gets no split-off energy.", "Spins at the valence edge: the band's two branches lie within 1 meV of each other. Near Γ they have no splitting that is linear in k, or one with a coefficient under 0.05 eV Å. The fit gives about 0.007, which is too small to be resolved here.", "Spins at the conduction edge: the band's two branches lie within 1 meV of each other. Near Γ they have no splitting that is linear in k, or one with a coefficient under 0.05 eV Å. The fit gives about 0.007, which is too small to be resolved here."]}, "run_times": {"this_property": ["r²SCAN+SOC single point with band energies (12 atoms, 4×4×4 k-mesh, with a search for the band edges over many further k-points): 19 s on 16 vCPUs (Intel Xeon)."]}}